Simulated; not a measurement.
{"formula": "Ge7Si25", "space_group": "P1", "property": "point defect", "of": {"defect": "Ge vacancy", "site": ["Ge", "1a", 0.9951, 0.9949, 0.2534]}, "method": {"name": "r²SCAN supercell at one k-point, searched from several starting structures in PBEsol, corrected for its size, and set against HSE06's band edges", "program": "VASP 6.6.1, with our DFT code for the band edges and the permittivity, and pydefect 0.10.1 for the correction", "known_error": "This sort of defect wasn't checked systematically, but donors' levels deeper than 0.1 eV were 0.4 eV from measured ones on average, and anion vacancies' 0.6 eV; formation energies were 0.5 eV off for Schottky and Frenkel pairs, nearly all in halides, and a like calculation of neutral oxygen vacancies was 0.8 eV off."}, "caution": "Some of these results are doubtful; see the notes after them.", "values": {"host_band_gap_eV": 1.06, "stable_charges": [0, -1, -2], "further_charges_may_be_stable": true, "transition_levels": [{"charges": "0/-1", "above_valence_band_eV": null, "below_conduction_band_eV": null}, {"charges": "-1/-2", "above_valence_band_eV": 0.93, "below_conduction_band_eV": 0.13}], "formation_energy_with_fermi_level_at_valence_band_top_eV": {"+2": 4.75, "0": null, "-1": 4.22, "-2": 5.15, "-3": 6.67}, "formation_energy_with_fermi_level_in_mid_gap_eV": 3.69, "growth_for_these_energies": {"favours_the_defect": "most", "chemical_potentials_from_elements_at_0_K_eV": {"Ge": 0.0}, "in_equilibrium_with": ["the phases into which the crystal would decompose, in its place", "elemental Si"]}, "unpaired_electrons": {"0": 0, "-1": 1, "-2": 0}}, "structure": {"cell": {"a": 6.721, "b": 6.722, "c": 15.523, "alpha": 90, "beta": 90, "gamma": 70.53}, "sites": [["Ge", "1a", 0, 0, 0], ["Ge", "1a", 0.0003, 0.5004, 0.1248], ["Ge", "1a", 0.3725, 0.873, 0.7513], ["Ge", "1a", 0.3789, 0.8723, 0.2521], ["Ge", "1a", 0.8712, 0.3775, 0.2544], ["Ge", "1a", 0.8729, 0.3722, 0.751], ["Ge", "1a", 0.9951, 0.9949, 0.2534], ["Si", "1a", -0.0001, 0.4999, 0.3804], ["Si", "1a", -0.0005, 0.4994, 0.625], ["Si", "1a", -0.0003, 0.4998, 0.8767], ["Si", "1a", 0.3733, 0.3736, 0.3782], ["Si", "1a", 0.373, 0.3732, 0.6259], ["Si", "1a", 0.3732, 0.3735, 0.8771], ["Si", "1a", 0.3729, 0.8734, 0.5022], ["Si", "1a", 0.3786, 0.8727, 0.0012], ["Si", "1a", 0.3792, 0.3729, 0.1258], ["Si", "1a", 0.4953, 0.4953, 0.2525], ["Si", "1a", 0.4949, 0.4948, 0.7514], ["Si", "1a", 0.5003, 0.0002, 0.1249], ["Si", "1a", 0.4998, -0.0002, 0.3795], ["Si", "1a", 0.4995, -0.0004, 0.625], ["Si", "1a", 0.4999, -0.0003, 0.8775], ["Si", "1a", 0.5, 0.4998, 0.0009], ["Si", "1a", 0.4995, 0.4995, 0.5021], ["Si", "1a", 0.8705, 0.8768, 0.1257], ["Si", "1a", 0.8716, 0.3773, 0.9991], ["Si", "1a", 0.8722, 0.8719, 0.3808], ["Si", "1a", 0.8722, 0.8718, 0.8747], ["Si", "1a", 0.8733, 0.3726, 0.5026], ["Si", "1a", 0.8728, 0.8726, 0.6259], ["Si", "1a", 0.9948, 0.9947, 0.7506], ["Si", "1a", 0.9995, 0.9994, 0.503]], "relaxed_in": "r²SCAN", "starting_structure": "a calculated one from the Open Quantum Materials Database"}, "ground_state": {"method": "r²SCAN", "program": "our DFT code", "energy_above_hull_meV_per_atom": 6, "magnetic_order": "none"}, "notes_on_the_results": {"notes": ["Charges from +2 to −4 were calculated, in a supercell of 96 atoms whose images lie 11.0 Å apart. There, at one mean-value k-point, away from Γ, VASP relaxed 26 defect structures with PBEsol, and then, with r²SCAN, the best at each charge that the defect held. A relaxation stops, often at its first step in the second functional, once it is predicted to gain under 4 meV more in the first or 8 meV in the second, and that gain is counted. One that runs out of steps may have up to 50 meV left. The size correction (after Kumagai and Oba) uses a static permittivity of 12.3. Of three sites it is on the one that is lowest at a charge of 0, by 0.17 and 0.31 eV in PBEsol. Its other charges were started only there, and on another site its levels may differ. Of the seven sites that Ge has, only three were calculated.", "Aligned by the mean electrostatic potential, HSE06's valence-band top lies 0.23 eV below r²SCAN's, and its conduction-band bottom 0.11 eV above r²SCAN's, whose gap is 0.72 eV with the supercell's settings. Unless it is said below, a deep level stays put while those edges move, so its depth changes by that edge's shift.", "At a charge of 0 the hole has a wide orbital made of the band's own states, so that hole's energy is counted from the valence-band top, and moves with it from r²SCAN to HSE06. It isn't clear whether one of its orbitals shifts with a band edge from r²SCAN to HSE06, which leaves its acceptor level (between 0.23 and 0.69 eV above the valence-band top) unsettled.", "At a charge of 0, its 2 nearest Si (at first 2.39 Å away) move about 0.35 Å inwards, and its 2 nearest Ge (at first 2.43 Å away) move about 0.35 Å inwards. At a charge of −1, with one unpaired electron and 34% of the atoms' spin on one Ge, its 2 nearest Si (at first 2.39 Å away) move about 0.4 Å inwards, and its 2 nearest Ge (at first 2.43 Å away) move about 0.35 Å inwards. At a charge of −2, its 2 nearest Si (at first 2.39 Å away) move about 0.4 Å inwards, and its 2 nearest Ge (at first 2.43 Å away) move about 0.45 Å inwards.", "At a charge of +2 it or the atoms near it can rearrange, but the best such structure that was found misses being stable by 0.75 eV where it comes nearest: its 2 nearest Si (at first 2.39 Å away) move about 0.05 Å inwards, and its 2 nearest Ge (at first 2.43 Å away) move by 0.1 to 0.8 Å inwards.", "These energies put the crystal 6 meV per atom above its competing phases of other formulas, which is within the functional's error, so it is taken as level with them, which narrows the chemical potentials' range or fixes them.", "At a charge of 0 the defect can capture an electron from the conduction-band bottom, which frees 0.84 eV. Its luminescence isn't settled, since its level (0/−1) turns on whether one of its orbitals moves with a band edge, which is in doubt, so these numbers are only for information. The atoms then move, by 1.8 amu^½ Å in mass-weighted distance, and give 0.08 eV to phonons, so the emission peaks at 0.75 eV. By the forces that set off that motion, the phonons' mean energy is 34 meV, and so the Huang–Rhys factor is 2.4. That makes the band 0.13 eV wide at half its height in the cold, and 0.17 eV at 300 K. The two states' parabolas cross 1.7 eV up, which is the classical barrier to capture without light. Any error in HSE06's gap passes into these energies.", "That near the conduction-band bottom, and at so high a charge, (−1/−2) may not lie in the gap at all, given the error of the correction for the cell's size.", "These numbers aren't settled, and are only for information. With the Fermi level at the valence-band top, the formation energy came out at 4.16 eV at a charge of +1 and 4.00 eV at 0. Counted from the valence-band top, the runs put the level (0/−1) at 0.23 eV.", "With the Fermi level at the valence-band top, the formation energy is 8.45 eV at a charge of −4. By these runs that charge is never stable, and in a larger cell the defect may not keep it.", "At a charge of −3, where it isn't stable, the last carriers may be the band's own, which only so small a cell holds near the defect.", "The remaining notes are on the crystal's structure and ground state.", "At its size, the gap in r²SCAN is typically 20 to 40% too narrow, by our tests, and can be under half the real one."]}, "run_times": {"this_property": ["Our DFT code, r²SCAN single point (32 atoms, 18 k-points): 12 s on 16 vCPUs (AMD EPYC).", "Our DFT code, HSE06 single point with band energies (32 atoms, 18 k-points, bands at 4 k-points): 5.1 min on 32 vCPUs (AMD EPYC).", "Our DFT code, r²SCAN single point with band energies (32 atoms, 40 k-points, bands at 4 k-points): 24 s on 16 vCPUs (AMD EPYC).", "Our DFT code, r²SCAN DFPT Γ-point phonons, permittivity and Born charges with their ground state (32 atoms, 32 k-points, 147-point k-mesh for the density and further k-points of its own for the field's response): 22 min on 16 vCPUs (AMD EPYC).", "pydefect, finite-size charge corrections, 28 runs: 2 to 3 s each on 4 vCPUs, summing to 57 s.", "Its runs, timed or not, include those on the perfect crystal, and any on an element, but not those behind its hull of competing phases."]}}